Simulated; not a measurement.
{"material": "amorphous Fe₆₇B₂₈C₅", "nominal_atomic_percent": {"B": 28.0, "C": 5.0, "Fe": 67.0}, "how_its_cells_were_made": "The learned potential PET-OMat-S 1.0 cooled 4 melts of about 100 atoms (starting temperature 2400 to 2500 K) at 66 to 69 K/ps, with its pressure corrected to DFT's, to 45% of their starting temperature, and then to 300 K in a few ps. VASP, in r²SCAN at one k-point, with collinear spin from a ferromagnetic start, then relaxed each glass's atoms and volume at 0 K. So fast a quench leaves more disorder than a real glass has, and the composition may really crystallise or unmix.", "cell": "Number 2 of 4. One cell's values scatter about the glass's.", "atoms_in_the_cell": {"B": 28, "C": 5, "Fe": 67}, "structure": {"method": "A learned potential's quench, relaxed in r²SCAN by VASP.", "cubic_cell_side_angstrom": 9.874, "positions_angstrom": {"B": [[8.82, 3.47, 7.51], [7.7, 1.79, 0.2], [6.81, 1.02, 7.27], [0.71, 0.79, 7.36], [5.13, 2.68, 3.03], [8.11, 4.47, 1.03], [5.93, 1.35, 5.77], [2.72, 7.8, 9.32], [6.85, 5.7, 8.53], [6.78, 0.87, 1.42], [0.44, 6.13, 7.16], [9.08, 8.13, 1.35], [9.74, 9.6, 8.44], [9.66, 6.8, 0.36], [6.69, 7.4, 5.03], [2.86, 4.69, 8.24], [9.4, 6.0, 4.15], [5.65, 8.55, 8.74], [0.39, 8.93, 4.36], [7.06, 4.8, 2.49], [3.49, 4.64, 4.78], [9.04, 2.71, 4.39], [1.25, 3.9, 2.64], [3.19, 9.14, 6.2], [2.32, 4.51, 0.01], [5.3, 2.92, 9.54], [5.53, 6.75, 8.98], [4.38, 6.25, 1.87]], "C": [[2.47, 1.13, 3.83], [0.49, 1.41, 1.48], [3.89, 9.49, 1.34], [6.47, 8.63, 3.95], [2.88, 7.67, 5.72]], "Fe": [[8.46, 6.87, 6.28], [7.74, 2.36, 6.01], [3.34, 2.72, 9.03], [5.16, 2.37, 7.46], [1.97, 2.81, 1.12], [8.64, 0.03, 0.31], [1.19, 1.12, 9.4], [8.48, 1.68, 2.33], [5.01, 4.76, 3.21], [9.42, 7.62, 8.32], [7.2, 3.54, 8.97], [7.58, 9.15, 8.01], [9.48, 4.65, 5.88], [2.43, 8.83, 3.95], [9.42, 9.26, 6.32], [2.54, 5.79, 6.49], [7.09, 3.22, 3.9], [9.17, 4.24, 3.04], [7.42, 9.02, 2.26], [4.77, 8.22, 5.14], [3.13, 2.98, 3.47], [6.1, 6.91, 2.94], [1.47, 4.89, 4.34], [6.22, 1.01, 3.62], [2.5, 5.35, 1.98], [4.97, 4.79, 8.05], [4.74, 9.16, 2.96], [8.85, 0.64, 4.4], [8.36, 6.32, 2.05], [7.43, 7.48, 9.84], [6.13, 5.45, 0.69], [0.17, 9.56, 2.45], [2.86, 7.81, 1.58], [6.07, 0.91, 9.28], [1.51, 0.51, 5.4], [4.22, 3.93, 1.1], [2.86, 3.39, 6.44], [1.47, 6.23, 8.99], [0.99, 3.54, 8.36], [1.71, 8.76, 7.72], [4.59, 1.46, 1.38], [8.68, 1.53, 8.17], [3.92, 7.55, 7.63], [2.75, 1.13, 7.35], [5.08, 5.79, 5.57], [9.35, 2.86, 0.44], [0.83, 2.08, 3.38], [7.02, 9.44, 5.66], [8.88, 5.27, 8.69], [5.08, 3.27, 5.21], [0.33, 2.43, 6.18], [3.74, 6.08, 9.78], [2.36, 0.58, 1.96], [0.78, 7.12, 2.69], [6.31, 7.23, 7.11], [5.17, 8.02, 0.81], [5.06, 9.71, 7.14], [0.41, 4.93, 0.95], [7.35, 5.5, 4.47], [0.92, 7.18, 5.33], [3.38, 6.61, 3.88], [7.08, 4.57, 6.74], [0.98, 8.64, 0.23], [3.72, 9.71, 9.33], [4.01, 0.97, 5.07], [8.52, 7.92, 4.07], [6.53, 3.0, 1.47]]}}, "density": {"method": "The volume that VASP's r²SCAN gave after the learned potential's quench.", "known_error": "Against 31 measured amorphous metals it was 3% high on average, and its root-mean-square error in a change was 9%.", "g_per_cm3": 7.08}}